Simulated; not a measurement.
{"step": "IrO3* → IrO2* + O*", "face": "Ir(211)", "about": "Part of a network of reactions for the thermal atomic layer deposition of Ir on itself. The slab was cut from the crystal at rev-vdW-DF2's lattice (a = 3.859 Å), and is 8.5 Å thick, with its lowest 50% of atoms held. It has (111) terraces three atoms wide, between (100) steps. In rev-vdW-DF2's tests of this slab with Cl, CO and an adatom, a finer k-mesh than the energies' moved an energy of adsorption by up to 0.008 eV (0.4%), a wider cell (where the site was the same) by 0.009 eV (0.5%), and more held layers by 0.02 eV (1.2%), where the percentages are of those energies' mean size.", "method": "Plane-wave PAW DFT in our DFT code. rev-vdW-DF2 made the structures and vibrations, from starts that learned potentials proposed, and r²SCAN+rVV10, optB88-vdW and RPBE are single points on those structures. optB88-vdW is close kin to rev-vdW-DF2, so their agreement shows little, and RPBE has no dispersion, so it binds large fragments too weakly. A star marks what is adsorbed. Each fragment is alone in its cell on a clean face, where a film that grows is crowded and rough. Energies are electronic, with no zero-point energy unless they say so. The slab is Ir72, with its lowest 36 atoms held, in a cell of 1.09 nm² by 22.5 Å, with a dipole correction. Its k-mesh is 2×2 shifted for structures and 3×3 shifted for energies, which are extrapolated from a Gaussian smearing of 0.2 eV. Each energy had a search for lower electronic states. rev-vdW-DF2's also tested for a magnet, and the other methods have spin only where it found one. Wavenumbers are with the slab held still, so by the reduced mass the stretch of a bond to one of its atoms is too low, by up to about half where that atom is much the lighter. Reactants and products are each at their lowest found, and apart, from runs that aren't among those timed here. Atoms count as bonded within 1.22 times the sum of their covalent radii plus 0.1 Å, and hollows of different stacking aren't told apart.", "search": "The learned potential PET-MAD began 18 scans and 40 guesses with the bonds half made, and refined the lowest, which it also tried at 24 other places. Another learned potential climbed from 32 copies of the lowest tops. DFT tried 3 of the lowest paths, and a lower one may exist. Moves between sites and conformers are taken to be faster than the step. One calculator jumped between all these structures, which is the likely cause of any warning on its trajectory's energy.", "known_errors": ["Against 15 barriers of small molecules on Ru, Rh, Ir and NiAl, derived from measurements (three are those of functionals that match molecular beams, one of them RPBE), the mean absolute error was 0.41 eV (46% of the mean size) in rev-vdW-DF2, 0.50 (55%) in r²SCAN+rVV10, 0.35 (39%) in optB88-vdW and 0.16 (18%) in RPBE. On average rev-vdW-DF2 put the 7 from the gas 0.56 eV (77%) too low, the 5 splittings on the surface 0.29 eV (31%) too low and the 3 recombinations 0.28 eV (22%) too high. In rev-vdW-DF2, 29 differences between them of over 0.2 eV (0.87 on average) were 58% off, and 86% had the right sign. So rev-vdW-DF2 missed our pass mark (0.2 eV and 25%, with differences under 50% off and 85% right in sign). RPBE met it. Trends between faces are barely tested. No measured case had a halogen, a precursor or a large ligand, or was on Mo or a silicide.", "In all 26 whole reactions that were checked against tabulated enthalpies (of metal halides, carbonyls and RuO₄), all four methods put the way from the gaseous precursor to the film too far uphill, by a mean 1.6 to 1.9 eV a molecule (47% to 57% of the mean size). Their spread doesn't show this error, and how it's shared among the steps is unknown.", "A random 162 steps were searched again on PET-MAD alone, about three times as hard and from another seed. In rev-vdW-DF2 its top was over 0.1 eV lower (about 14% of a typical barrier) in 24, and that much higher in 11. Only 10 of the lower ones were converged saddles that lead to the products, and those were at most 0.5 eV lower.", "As a test of the program alone, VASP made r²SCAN+rVV10 single points on the same structures for 1099 steps of smaller fragments without spin. Its barriers differed from our DFT code's by a mean 0.004 eV (0.6% of their mean size), and by at most 0.03."], "outcome": "The top is a saddle that was converged on DFT's forces, with a negative curvature along its mode. DFT relaxations from its two sides gave the structures before and after it. Those could stop at 0.05 eV/Å, so either may be a shelf and no true minimum.", "top_above_the_reactants_eV": {"rev-vdW-DF2": 0.36, "r²SCAN+rVV10": 0.43, "optB88-vdW": 0.35, "RPBE": 0.29, "range": "0.14 eV, 39% of their mean size (0.08 eV without RPBE)"}, "reaction_energy_eV": {"rev-vdW-DF2": -1.4, "r²SCAN+rVV10": -1.52, "optB88-vdW": -1.39, "RPBE": -1.37, "range": "0.15 eV, 11% of their mean size (0.13 eV without RPBE)", "signs": "agree"}, "rates": {"about": "By transition-state theory, at kT/h over the highest in free energy of the top and the two sides, with no tunnelling, diffusion or count of equivalent paths. Where two fragments meet, a constant is per site, and is to be multiplied by both coverages. The adsorbate's atoms vibrate harmonically on a rigid slab, with imaginary modes and those under 50 cm⁻¹ raised to that, which understates the entropy of what is loosely bound.", "°C": [200, 300, 400], "forward": {"rev-vdW-DF2_zero_point_change_to_the_top_eV": -0.02, "rev-vdW-DF2_prefactor_over_the_top_at_300_°C_per_s": "5.6e+12", "log10_rate_constant_per_s": {"rev-vdW-DF2": [9.1, 9.7, 10.2], "r²SCAN+rVV10": [8.3, 9.1, 9.7], "optB88-vdW": [9.1, 9.8, 10.3], "RPBE": [9.8, 10.3, 10.7], "range": [1.5, 1.2, 1.0], "range_without_RPBE": [0.8, 0.7, 0.6]}}, "backward": {"rev-vdW-DF2_zero_point_change_to_the_top_eV": -0.03, "rev-vdW-DF2_prefactor_over_the_top_at_300_°C_per_s": "2.9e+13", "log10_rate_constant_per_s": {"rev-vdW-DF2": [-5.0, -1.8, 0.5], "r²SCAN+rVV10": [-7.1, -3.5, -0.9], "optB88-vdW": [-4.9, -1.6, 0.7], "RPBE": [-4.0, -0.9, 1.2], "range": [3.1, 2.6, 2.1], "range_without_RPBE": [2.2, 1.9, 1.6]}}}, "in_rev-vdW-DF2": {"apart": {"IrO3*": "Ir to 5 Ir; O to 1 Ir (×3)", "IrO2*": "Ir to 5 Ir; O to 1 Ir; O to 2 Ir", "O*": "O to 2 Ir"}, "along_the_path": {"before": {"eV_against_the_top_on_the_structures_mesh": -0.38, "parting_Ir1–O3_Å": 1.96, "bonded": "Ir to 5 Ir; O to 1 Ir (×3)"}, "top": {"eV_against_the_top_on_the_structures_mesh": 0.0, "parting_Ir1–O3_Å": 2.78, "bonded": "Ir to 5 Ir; O to 1 Ir (×3)"}, "after": {"eV_against_the_top_on_the_structures_mesh": -1.06, "parting_Ir1–O3_Å": 3.56, "bonded": "Ir to 5 Ir; O to 1 Ir (×2); O to 2 Ir"}}, "at_the_top": {"bonds_to_the_slab_Å": {"Ir1–Ir(s)": [2.65, 2.7, 2.72, 2.79, 2.86], "O2–Ir(s)": [2.03], "O3–Ir(s)": [1.77], "O4–Ir(s)": [1.9]}, "own_bonds_Å": {"Ir1–O2": 1.85, "Ir1–O4": 1.89}, "bader_charge_e": -1.31, "bader_charges_e": {"Ir1": 0.8, "O2": -0.73, "O3": -0.64, "O4": -0.74}, "work_function_eV": {"clean": 5.53, "with_it": 5.89}, "d_band_centre_of_the_bonded_atoms_when_clean_eV": -2.1, "largest_move_of_a_slab_atom_Å": 0.16, "wavenumbers_cm-1": "90i 66 86 102 125 140 191 387 484 602 632 748", "structure_Å": "Ir1 0.00 0.00 0.88; O2 1.61 0.83 1.26; O3 0.18 -2.60 1.85; O4 -1.71 -0.23 1.65; Ir(s) 1.16 -0.94 -1.37; Ir(s) -0.99 0.86 -1.43; Ir(s) 1.56 1.70 -0.58; Ir(s) -2.49 -0.96 0.08; Ir(s) -0.25 -2.75 0.14"}}, "run_times": ["a search for a fragment's poses with the learned potential PET-MAD (76 atoms): 502 s on 16 vCPUs (Intel Xeon).", "a search for a step's saddles with the learned potential PET-MAD (76 atoms): 538 s on 16 vCPUs (Intel Xeon).", "rev-vdW-DF2 search for a saddle and its ends in our DFT code, with the learned potential PET-MAD choosing the steps (76 atoms): 852 s on 16 vCPUs (AMD EPYC).", "rev-vdW-DF2 relaxation of a slab in our DFT code (72 atoms): 37 s on 16 vCPUs (AMD EPYC).", "rev-vdW-DF2 single point on a slab in our DFT code, with a search for lower electronic states, 3 runs (72 to 76 atoms): 26 to 293 s each on 16 vCPUs (AMD EPYC).", "r²SCAN+rVV10 single point on a slab in our DFT code, with a search for lower electronic states, 2 runs (72 to 76 atoms): 165 to 171 s each on 16 vCPUs (AMD EPYC).", "optB88-vdW single point on a slab in our DFT code, with a search for lower electronic states, 2 runs (72 to 76 atoms): 40 to 222 s each on 16 vCPUs (AMD EPYC, Intel Xeon).", "RPBE single point on a slab in our DFT code, with a search for lower electronic states, 2 runs (72 to 76 atoms): 47 to 107 s each on 16 vCPUs (AMD EPYC, Intel Xeon).", "searches for saddles and their ends with a learned potential, and not DFT (76 atoms): 34 s on one shared H100.", "rev-vdW-DF2 force constants of an adsorbate by finite differences in our DFT code (76 atoms): 350 s on 16 vCPUs (AMD EPYC)."]}